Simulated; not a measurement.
{"formula": "Be3Mn4Si3O12S", "space_group": "P-43n", "property": "relaxed structure and ground state", "method": {"name": "r²SCAN", "program": "dft", "in_general": "The crystal is relaxed with density functional theory in a plane-wave PAW code, using r²SCAN, a meta-GGA functional, with spin. DFT starts from a learned potential's guess (PET-MAD or PET-OMat) where that lies near the starting structure, and from the starting structure too where the guess goes far. A few collinear magnetic orders are tried wherever a moment survives, and the relaxation keeps the starting symmetry unless such an order lowers it. All this is at 0 K, for perfectly ordered crystals, without zero-point energy, spin–orbit coupling, a Hubbard U or long-range dispersion forces."}, "values": {"volume_Å3_per_atom": 12.24, "density_g_per_cm3": 3.27, "formation_energy_eV_per_atom": -2.605, "cohesive_energy_eV_per_atom": 5.88, "band_gap_eV": 3.42, "least_direct_gap_eV": 3.46, "magnetic_order": "antiferromagnetic", "net_spin_moment_μB_per_formula_unit": 0.0, "largest_atomic_spin_moment_μB": 4.04}, "structure": {"cell": {"a": 8.259}, "sites": [["Be", "6c", 0.25, 0.5, 0], ["Mn", "8e", 0.1688, 0.1688, 0.1688], ["Si", "6d", 0.25, 0, 0.5], ["O", "24i", 0.0851, 0.3596, 0.6406], ["S", "2a", 0, 0, 0]], "relaxed_in": "r²SCAN", "starting_structure": "a calculated one from the Materials Project", "before_relaxation": {"space_group": "P-43n", "cell": {"a": 8.387}, "sites": [["Be", "6c", 0.25, 0.5, 0], ["Mn", "8e", 0.1713, 0.1713, 0.1713], ["Si", "6d", 0.25, 0, 0.5], ["O", "24i", 0.0818, 0.3583, 0.6416], ["S", "2a", 0, 0, 0]]}}, "notes_on_the_results": {"notes": ["Relaxed Be₃Mn₄Si₃O₁₂S: space group P-43n, 46 atoms in the primitive cell, 12.24 Å³ per atom, 3.27 g/cm³", "Neighbours: Be has 4 O at 1.63 Å [BeO₄ tetrahedron]. Mn has 3 O at 2.06 Å and 1 S at 2.41 Å [MnO₃S tetrahedron, angles 102 to 116°]. Si has 4 O at 1.63 Å [SiO₄ tetrahedron]. O has 1 Si at 1.63 Å, 1 Be at 1.63 Å and 1 Mn at 2.06 Å. S has 4 Mn at 2.41 Å. The shortest Be–Si distance is 2.92 Å, Be–Mn 3.14 Å, Mn–Si 3.14 Å and Mn–Mn 3.94 Å.", "Formation energy: −2.605 eV per atom, from hcp Be (space group P6_3/mmc), antiferromagnetic δ-Mn (space group Im-3m, lower in r²SCAN than its usual form), Si (space group Fd-3m), O₂ molecules and orthorhombic S₈ (space group Fddd).", "Magnetism: antiferromagnetic, with no net moment. Spins are opposed in 2/3 of the Mn–Mn pairs at 3.94 Å and in 2/3 at 4.54 Å. The spins form alternating (100) layers, 1.3 to 2.8 Å apart. The moments within atomic spheres, whose radii are about 0.4 of each atom's shortest bond and so grow with it, are Mn ±4.04, O ±0.04 μB.", "This is the lowest state found from 22 collinear starts. On the structure relaxed from parallel spins, rougher runs with fewer k-points give the states these energies in meV per Mn, by the share of Mn–Mn pairs that are opposed: this order (2/3 at 3.99 Å, 2/3 at 4.54 Å and 2/3 at 6.14 Å), −31; 2/3 at 3.99 Å, 2/3 at 4.54 Å and 1/3 at 6.14 Å, −31; 2/3 at 3.99 Å, half at 4.54 Å and 2/3 at 6.14 Å, −31; 2/3 at 3.99 Å, half at 4.54 Å and 1/3 at 6.14 Å, −31; parallel, 0. With each relaxed and with the full k-points, this state lies 34 meV per Mn below parallel spins. The list leaves out further states, from −31 up.", "Band gap (r²SCAN): 3.42 eV, indirect, from M to Γ. The least direct gap is 3.46 eV, at Γ."]}, "run_times": {"this_calculation": ["The learned potential PET-OMat, first guess at the structure, which DFT may not use (46 atoms): 10 s on 4 vCPUs (Intel Xeon).", "r²SCAN single point, 3 runs (46 atoms, spin-polarised): from 17 s (16 k-points, light settings) to 33 s (3×3×3 k-mesh) on 4 vCPUs (AMD EPYC), summing to 70 s.", "r²SCAN single point, 23 runs (spin-polarised): from 7 s (46 atoms, 3×3×3 k-mesh, light settings) to 79 s (46 atoms, 5×5×5 k-mesh) on 16 vCPUs, summing to 11 min.", "r²SCAN relaxation, 3 runs (46 atoms, 3×3×3 k-mesh, spin-polarised, 5 steps): 26 to 52 s each on 16 vCPUs, summing to 1.8 min.", "r²SCAN single point with band energies, 2 runs (46 atoms, 5×5×5 k-mesh, spin-polarised): 2.1 min (bands at 26 k-points) and 3.2 min (bands at 71 k-points) on 16 vCPUs (Intel Xeon).", "Together these used 4.8 vCPU-hours."]}}